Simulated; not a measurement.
{"material": "AlN with Ga on 8.33% of the cation sites and La on 8.33% of the cation sites, stress-free", "wanted": "its permittivity, stiffness and piezoelectric constants", "series": ["AlN with 4 X on cation sites and 4 La on cation sites, in a cell of 48 formula units, stress-free: the element X changes", "AlN with 4 Ga on cation sites and 4 X on cation sites, in a cell of 48 formula units, stress-free: the element X changes", "AlN with n Ga on cation sites and n La on cation sites, in a cell of 48 formula units, stress-free: the number n changes"], "method": "Plane-wave PAW DFT in our DFT code, at 0 K, in a neutral periodic cell of 48 formula units, Al40Ga4La4N48, with a smooth cutoff centred at 570 eV (510 in HSE06). Structures were searched with the learned potential PET-MAD, and relaxed on the forces of r²SCAN+rVV10. The cations are in one fixed quasi-random arrangement. The cell's a and c are relaxed, and it keeps its hexagonal shape. Values in r²SCAN, PBEsol, LDA and HSE06 are each relaxed again in that functional, on its own lattice. Gaps are between the last filled and the first empty level on four k-points that include Γ, after a search for lower electronic states. Optical permittivities and Born charges are by perturbation theory, on k-points that our DFT code refines. The ions' harmonic response, the stiffness and the Berry phases are by finite differences on the k-point (¼, ¼, ¼), and in HSE06 on those four points.", "definitions": "Permittivities are relative and at fixed strain, stiffnesses are at fixed field, and piezoelectric constants are the proper ones. All are those of one domain, with no part from moving walls, hopping defects or a change of phase. Axis 3 is c, from a cation to the anion that it bonds along c, and the tensors are averaged about it. d33f = e33/C33 and e31f = e31 − e33·C13/C33 are a clamped film's, kt² = e33²/(e33² + ε₀·ε33·C33), and the sound speed is the longitudinal one at open circuit. The effective polar frequency is that at which one vibration with all the Born charges' strength would give the ions' part of the permittivity. The shifts are means along axis 3, for a field or a strain along it, and linearity is tested only there. Coordinations are Hoppe's effective ones.", "known_errors": ["Mean errors of r²SCAN+rVV10 against measurements at room temperature, with marks that were set beforehand: undoped wurtzites' stiffness, 5% on 15 values (mark 10%); undoped wurtzites' piezoelectric constants, 17% on 6 values (mark 20%); undoped wurtzites' static permittivity, 8% on 5 values (mark 15%); AlScN's stiffness, 5% on 14 values (mark 10%) and 8% on 6 changes with doping (mark 50%); AlScN's piezoelectric constants e, 10% on 11 values (mark 20%) and 22% on 2 changes with doping (mark 50%); AlScN's piezoelectric constants d, 13% on 7 values (mark 30%); d33 in wurtzite alloys other than AlScN, 57% on 4 values (mark 30%), which misses; their gain in d33, 37% on 6 changes with doping (mark 50%); AlN alloys' coupling, 36% on 7 values (mark 30%) and 65% on 2 changes with doping (mark 50%), which misses; AlN alloys' sound speed, 6% on 5 values (mark 7%) and 20% on 3 changes with doping (mark 50%); AlN alloys' static permittivity, 19% on 8 values (mark 20%); wurtzites' optical permittivity, 12% on 11 values (mark 10%) and 37% on 5 changes with doping (mark 50%), which misses.", "For AlN and its alloys alone, the sizes were off by these amounts: static permittivity −35 to +15% (9 values); constants e −13 to +24% (14 values); constants d −22 to +28% (9 values); coupling −4 to +94% (7 values); stiffness −16 to +14% (19 values); optical permittivity −6 to −3% (3 values).", "Most alloys' measured values are films' or resonators', and laboratories differ by up to about half, so that error may not all be the method's. Strained films, GaN's piezoelectric constants and hosts other than AlN, GaN and ZnO weren't checked against measurements.", "Against denser k-meshes, in three alloys, the semilocal permittivities, stiffnesses and e33 moved by 0.2% at most, and the shears' e by under 2%.", "In 8 polar cells VASP, along our DFT code's patterns of shifts, differed on average by 12.6% in the ions' part of ε33, 1.2% in e33 and 0.3% in C33.", "In 12 nitride alloys, the standard deviation between two or three quasi-random arrangements was 0 to 8% in e33, 1 to 12% in d33f and 0 to 5% in ε33."], "phases": {"wurtzite": {"static_permittivity_33": {"r²SCAN+rVV10": 11.28, "r²SCAN": 11.3, "PBEsol": 12.05, "LDA": 11.78, "HSE06": 11.08}, "static_permittivity_11": {"r²SCAN+rVV10": 9.74, "r²SCAN": 9.76, "PBEsol": 10.35, "LDA": 10.16, "HSE06": 9.54}, "optical_permittivity_33": {"r²SCAN+rVV10": 4.92, "r²SCAN": 4.89, "PBEsol": 5.38, "LDA": 5.28, "HSE06": 4.75}, "optical_permittivity_11": {"r²SCAN+rVV10": 4.82, "r²SCAN": 4.79, "PBEsol": 5.26, "LDA": 5.18, "HSE06": 4.65}, "e33_C_per_m2": {"r²SCAN+rVV10": 1.5, "r²SCAN": 1.44, "PBEsol": 1.58, "LDA": 1.65, "HSE06": 1.49}, "e31_C_per_m2": {"r²SCAN+rVV10": -0.54, "r²SCAN": -0.52, "PBEsol": -0.58, "LDA": -0.61, "HSE06": -0.54}, "e15_C_per_m2": {"r²SCAN+rVV10": -0.49, "r²SCAN": -0.46, "PBEsol": -0.51, "LDA": -0.54, "HSE06": -0.47}, "d33_pm_per_V": {"r²SCAN+rVV10": 6.2, "r²SCAN": 5.9, "PBEsol": 7.2, "LDA": 7.2, "HSE06": 6.2}, "d31_pm_per_V": {"r²SCAN+rVV10": -2.6, "r²SCAN": -2.5, "PBEsol": -3.1, "LDA": -3.1, "HSE06": -2.6}, "d15_pm_per_V": {"r²SCAN+rVV10": -5.3, "r²SCAN": -5.0, "PBEsol": -6.1, "LDA": -6.2, "HSE06": -5.1}, "d33f_pm_per_V": {"r²SCAN+rVV10": 4.49, "r²SCAN": 4.34, "PBEsol": 5.11, "LDA": 5.1, "HSE06": 4.47}, "e31f_C_per_m2": {"r²SCAN+rVV10": -1.03, "r²SCAN": -0.98, "PBEsol": -1.13, "LDA": -1.18, "HSE06": -1.03}, "thickness_coupling_kt2_percent": {"r²SCAN+rVV10": 6.3, "r²SCAN": 5.9, "PBEsol": 7.0, "LDA": 7.5, "HSE06": 6.3}, "C33_GPa": {"r²SCAN+rVV10": 334, "r²SCAN": 333, "PBEsol": 309, "LDA": 324, "HSE06": 333}, "C11_GPa": {"r²SCAN+rVV10": 334, "r²SCAN": 333, "PBEsol": 311, "LDA": 325, "HSE06": 334}, "C12_GPa": {"r²SCAN+rVV10": 136, "r²SCAN": 133, "PBEsol": 131, "LDA": 139, "HSE06": 134}, "C13_GPa": {"r²SCAN+rVV10": 108, "r²SCAN": 106, "PBEsol": 107, "LDA": 113, "HSE06": 109}, "C44_GPa": {"r²SCAN+rVV10": 91, "r²SCAN": 92, "PBEsol": 83, "LDA": 86, "HSE06": 93}, "sound_speed_along_c_km_per_s": {"r²SCAN+rVV10": 9.43, "r²SCAN": 9.42, "PBEsol": 9.13, "LDA": 9.26, "HSE06": 9.42}, "gap_eV": {"r²SCAN+rVV10": 2.9, "r²SCAN": 2.92, "PBEsol": 2.32, "LDA": 2.43, "HSE06": 3.73}, "lattice_constants_A": {"r²SCAN+rVV10": [3.18, 5.102], "r²SCAN": [3.185, 5.11], "PBEsol": [3.187, 5.105], "LDA": [3.161, 5.065], "HSE06": [3.182, 5.096]}, "what_explains_them_in_r²SCAN+rVV10": {"c_over_a": 1.604, "mean_u": 0.3817, "least_and_most_buckling_of_a_column_A": [0.37, 0.7], "volume_per_cation_site_A3": 22.34, "density_g_per_cm3": 4.005, "by_element": {"Al": {"coordination": 4.0, "bond_A": 1.903, "bader_charge_e": 2.49, "born_charge_11_33_e": [2.58, 2.73], "shift_against_N_pm_per_MV_per_cm": 0.26, "shift_against_N_pm_per_percent_of_strain": 0.86}, "Ga": {"coordination": 4.0, "bond_A": 1.967, "bader_charge_e": 1.63, "born_charge_11_33_e": [2.62, 2.76], "shift_against_N_pm_per_MV_per_cm": 0.28, "shift_against_N_pm_per_percent_of_strain": 1.11}, "La": {"coordination": 4.0, "bond_A": 2.299, "bader_charge_e": 1.78, "born_charge_11_33_e": [3.81, 3.76], "shift_against_N_pm_per_MV_per_cm": 0.34, "shift_against_N_pm_per_percent_of_strain": 2.07}, "N": {"coordination": 3.7, "bond_A": 1.911, "bader_charge_e": -2.36, "born_charge_11_33_e": [-2.69, -2.81]}}, "largest_shear_stress_that_the_held_shape_leaves_GPa": 0.7, "effective_polar_frequency_11_33_per_cm": [577, 533], "ions'_part_of_the_permittivity_33": {"linear": 6.36, "between fields of ±1 MV/cm": 6.35}, "with_the_ions_clamped": {"e33_C_per_m2": -0.56, "C33_GPa": 429}, "ions'_part_of_e33_C_per_m2": {"linear": 2.06, "between strains of ±0.5%": 2.06}}}}, "changes": {"from": "AlN, stress-free", "the wurtzite phase's static permittivity along c": {"r²SCAN+rVV10": 2.13, "r²SCAN": 2.13, "PBEsol": 2.26, "LDA": 2.25, "HSE06": 1.93, "methods_agree_on_the_sign": "yes"}, "the wurtzite phase's e33, in C/m²": {"r²SCAN+rVV10": -0.01, "r²SCAN": -0.02, "PBEsol": -0.01, "LDA": 0.01, "HSE06": -0.04, "methods_agree_on_the_sign": "too close to tell"}, "the wurtzite phase's d33 with its plane clamped, in pm/V": {"r²SCAN+rVV10": 0.57, "r²SCAN": 0.53, "PBEsol": 0.63, "LDA": 0.67, "HSE06": 0.45, "methods_agree_on_the_sign": "yes"}, "the wurtzite phase's thickness coupling kt², in %": {"r²SCAN+rVV10": -0.5, "r²SCAN": -0.5, "PBEsol": -0.6, "LDA": -0.4, "HSE06": -0.8, "methods_agree_on_the_sign": "yes"}, "the wurtzite phase's C33, in GPa": {"r²SCAN+rVV10": -50, "r²SCAN": -51, "PBEsol": -45, "LDA": -47, "HSE06": -48, "methods_agree_on_the_sign": "yes"}}, "r²SCAN+rVV10_structure_of_the_wurtzite_phase": {"cell_A": [[9.54, 0.0, 0.0], [0.0, 11.016, 0.0], [0.0, 0.0, 10.203]], "fractional_positions": {"Al": "0.0002 0.0012 0.9994; 0.1637 0.2452 0.9985; 0.9969 0.1590 0.2475; 0.1638 0.4050 0.2378; 0.9958 0.9998 0.4994; 0.1556 0.2459 0.4945; 0.0015 0.1648 0.7496; 0.1622 0.4128 0.7608; 0.0070 0.5059 0.9940; 0.1592 0.7581 0.9959; 0.0051 0.6798 0.2448; 0.1632 0.9278 0.2481; 0.9980 0.5010 0.5110; 0.1634 0.7617 0.5080; 0.0015 0.6701 0.7530; 0.1652 0.9223 0.7505; 0.3312 0.0032 0.9993; 0.5008 0.2429 0.9996; 0.3296 0.1692 0.2463; 0.5057 0.3947 0.2364; 0.5113 0.2437 0.4924; 0.3318 0.1686 0.7469; 0.3330 0.4854 0.9935; 0.4997 0.7592 0.9863; 0.4957 0.9303 0.2478; 0.4998 0.7620 0.5235; 0.4994 0.9256 0.7517; 0.8342 0.2445 0.9912; 0.6702 0.1559 0.2483; 0.6714 0.9980 0.4985; 0.8336 0.2458 0.5128; 0.6666 0.1640 0.7486; 0.8381 0.4149 0.7495; 0.6647 0.4981 0.9850; 0.8377 0.7536 0.9924; 0.8403 0.9196 0.2473; 0.6721 0.4967 0.5235; 0.8363 0.7507 0.5138; 0.6684 0.6706 0.7493; 0.8349 0.9199 0.7503", "Ga": "0.3324 0.0042 0.4982; 0.5016 0.4085 0.7595; 0.3288 0.6713 0.7623; 0.6676 0.0001 0.0010", "La": "0.3242 0.6598 0.2370; 0.3360 0.4903 0.5025; 0.8398 0.4137 0.2557; 0.6608 0.6747 0.2570", "N": "0.9998 0.0023 0.1875; 0.1573 0.2411 0.1859; 0.9923 0.1627 0.4387; 0.1297 0.4030 0.4217; 0.9996 0.0016 0.6872; 0.1653 0.2519 0.6854; 0.0017 0.1638 0.9350; 0.1619 0.4090 0.9429; 0.0365 0.5236 0.1755; 0.1455 0.7760 0.1778; 0.0001 0.6674 0.4411; 0.1600 0.9225 0.4376; 0.0068 0.5037 0.6978; 0.1606 0.7576 0.6953; 0.0010 0.6696 0.9352; 0.1667 0.9220 0.9367; 0.3286 0.0074 0.1899; 0.5046 0.2311 0.1868; 0.3323 0.1775 0.4355; 0.5421 0.4024 0.4223; 0.3316 0.0035 0.6912; 0.5006 0.2446 0.6817; 0.3317 0.1678 0.9367; 0.5013 0.4063 0.9441; 0.3364 0.4543 0.1803; 0.4934 0.7848 0.1638; 0.3347 0.6954 0.4679; 0.5058 0.9195 0.4389; 0.3288 0.4978 0.7270; 0.5004 0.7587 0.7088; 0.3288 0.6647 0.9586; 0.4949 0.9253 0.9344; 0.6699 0.9949 0.1952; 0.8325 0.2218 0.1750; 0.6752 0.1612 0.4390; 0.8348 0.4153 0.4876; 0.6683 0.9997 0.6873; 0.8342 0.2455 0.6986; 0.6654 0.1679 0.9338; 0.8394 0.4159 0.9428; 0.6424 0.4890 0.1629; 0.8545 0.7637 0.1761; 0.6638 0.6665 0.4913; 0.8340 0.9112 0.4394; 0.6674 0.4996 0.7084; 0.8383 0.7539 0.6984; 0.6680 0.6701 0.9401; 0.8375 0.9188 0.9361"}}, "run_times": ["one phase's search with PET-MAD, and its r²SCAN+rVV10 relaxations in our DFT code, 2 runs (96 atoms): 164 to 196 s each on 8 vCPUs (Intel Xeon).", "r²SCAN+rVV10 relaxations and responses to fields and strains, for 1 phase, in our DFT code (96 atoms): 600 s on 16 vCPUs (AMD EPYC).", "the phases relaxed again in r²SCAN, in our DFT code, with steps from PET-MAD (96 atoms): 67 s on 8 vCPUs (Intel Xeon).", "r²SCAN relaxations and responses to fields and strains, for 1 phase, in our DFT code (96 atoms): 583 s on 16 vCPUs (Intel Xeon).", "the phases relaxed again in PBEsol, in our DFT code, with steps from PET-MAD (96 atoms): 119 s on 8 vCPUs (Intel Xeon).", "PBEsol relaxations and responses to fields and strains, for 1 phase, in our DFT code (96 atoms): 882 s on 16 vCPUs (Intel Xeon).", "the phases relaxed again in LDA, in our DFT code, with steps from PET-MAD (96 atoms): 58 s on 8 vCPUs (AMD EPYC).", "LDA relaxations and responses to fields and strains, for 1 phase, in our DFT code (96 atoms): 676 s on 16 vCPUs (Intel Xeon).", "HSE06 relaxations and responses to fields and strains, for 1 phase, in our DFT code (96 atoms): 4,409 s on 16 vCPUs (AMD EPYC)."]}